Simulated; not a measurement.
{"formula": "K2La2US6", "space_group": "C2/m", "property": "effective masses", "method": {"name": "r²SCAN+rVV10 without spin–orbit coupling or phonons, as the bare bands' conductivity masses, averaged over each edge's carriers at 300 K", "program": "The DFT code and BoltzTraP2 26.3.1"}, "notes": ["A carrier's mass is the harmonic mean over directions.", "The distance to the next band is the least at one k-point, among the states within 0.1 eV of the edge.", "The masses are averaged over magnetic domains.", "The moments are held in their order, which a real crystal may have lost at 300 K. Another order, even of nearly the same energy, can halve or double a heavy mass.", "Values are capped at 50 mₑ. A heavier mass is only rough, and the interpolation's noise can make it far too light.", "In reality an actinide's 5f bands are much changed by spin–orbit coupling and by correlation, which are left out, so the figures for any edge that is made of them are only a rough guide.", "The remaining notes are on the crystal's structure and ground state.", "A partly filled 5f shell has several states in r²SCAN, and a calculation can end in one that is up to 0.1 eV per atom above the lowest, with another gap and another ranking of the magnetic orders.", "The ground state's moments on uranium are the spins alone, without the orbital moments that spin–orbit coupling brings. The real moments on uranium, and their order, may be quite different, or they may vanish.", "r²SCAN puts the filled 5f levels of uranium too high and the empty ones too low, so the real gap may be much wider than r²SCAN's.", "With spin–orbit coupling a gap in r²SCAN+rVV10 is usually too narrow, so it needn't be nearer the real one than the gap without.", "r²SCAN+rVV10 can choose the wrong magnetic order, or give one to a crystal that really has none."], "caution": "Some of these results are doubtful; see the notes after them.", "structure": {"cell": {"a": 7.31, "b": 12.549, "c": 7.687, "beta": 108.55}, "sites": [["K", "4g", 0, 0.17, 0], ["La", "4h", 0, 0.3345, 0.5], ["U", "2c", 0, 0, 0.5], ["S", "4i", 0.2428, 0, 0.298], ["S", "8j", 0.2247, 0.1608, 0.702]], "relaxed_in": "r²SCAN+rVV10", "starting_structure": "a calculated one from the Alexandria database"}, "values": {"electron_mass_mₑ": "over 50", "electron_masses_by_direction_mₑ": {"at 7° from a": 30, "along b": "over 50", "at 7° from the normal to the ab plane": "over 50"}, "electron_density_of_states_mass_mₑ": 16, "effective_density_of_conduction_states_at_300_K_per_cm3": 1.6e+21, "distance_to_the_next_conduction_band_of_its_spin_eV": 0.21, "hole_mass_mₑ": "over 50", "hole_masses_by_direction_mₑ": {"along b": "over 50", "at 8° from the normal to the bc plane": "over 50", "at 8° from c": "over 50"}, "hole_density_of_states_mass_mₑ": 22, "effective_density_of_valence_states_at_300_K_per_cm3": 2.6e+21, "distance_to_the_next_valence_band_of_its_spin_eV": 0.02}, "ground_state": {"method": "r²SCAN+rVV10", "program": "dft", "energy_above_hull_meV_per_atom": 61, "magnetic_order": "antiferromagnetic", "kind_of_order_is_decided_in_this_method": false}, "notes_on_the_results": {"notes": ["Electrons: 30.1 mₑ at 7° from a, 64 along b and 180 at 7° from the normal to the ab plane, with a harmonic mean of 55. Their density-of-states mass, with all bands and valleys, is 16.2 mₑ. At the edge's own wavevector, the next band of its spin lies 0.27 eV higher. Among the states within 0.1 eV of the edge, that vertical distance falls to about 0.21 eV.", "Holes: 88 mₑ along b, 130 at 8° from the normal to the bc plane and 370 at 8° from c, with a harmonic mean of 140. Their density-of-states mass, with all bands and valleys, is 21.8 mₑ. At the edge's own wavevector, the next band of its spin lies 0.03 eV lower. Among the states within 0.1 eV of the edge, that vertical distance falls to about 0.02 eV.", "The gap of these bands, 0.97 eV, is well under HSE06's, 2.81, so their edges may be other states than the real ones, or have other shapes.", "The magnetic cell is twice as large as the crystal's primitive cell. That folds the bands, so the next band can be the same one, brought from another wavevector.", "The remaining notes are on the crystal's structure and ground state.", "The magnetic order is undecided, since the lowest states are too close to rank with confidence.", "The gap depends on the order: in r²SCAN+rVV10 and on the same k-points, another state, with a net moment of 2.0 μB per formula unit, has a gap that is 0.10 eV narrower.", "In its magnetic order, a distortion strains the crystal by up to 0.2%, which is averaged out in the structure that is given."], "on_the_method": {"known_error": "We have no test on magnets or on bands as narrow as its electrons' and holes', whose masses depend strongly on the functional, and whose real carriers often hop as small polarons."}}, "run_times": {"this_property": ["r²SCAN+rVV10 single point with band energies, 5 runs (22 atoms, 60 k-points, spin-polarised): from 49 s (bands at 1 k-point) to 3.7 min (bands at 81 k-points) on 16 vCPUs, summing to 11 min.", "BoltzTraP2, band interpolation and Boltzmann transport (22 atoms, 10 bands, 99 irreducible k-points): 2 s on 4 vCPUs (AMD EPYC).", "Together these used 2.8 vCPU-hours."]}}